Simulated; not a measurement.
{"formula": "VWCr3", "space_group": "Cmcm", "property": "magnetic moments under pressure", "method": {"name": "r²SCAN, from cells of slightly less and more volume with the shape and atoms relaxed, at 0 K", "program": "dft", "known_error": "In our tests of r²SCAN on three strongly magnetic metals, the net moment's fall with pressure was within 12% of the measured one in two of them, but three times too small in YFe₂, and in 29 crystals whose d ln m/d ln V was 1 or more, another meta-GGA found no magnetic order in half, and typically differed by a factor of two in the rest."}, "notes": ["r²SCAN can give V, Cr or Mn moments that are too large, or that the real metal lacks, and may then make it far too soft. In one test, on ten metals in which a third or more of the atoms were of those elements and had at least 1 μB, three bulk moduli were 24 to 43% below the measured ones, and the rest within 18%.", "The values leave out spin–orbit coupling.", "The remaining notes are on the crystal's structure and ground state.", "r²SCAN puts the magnetic metals Cr, Fe and Co too low in energy beside many of their compounds, so one that has been made can seem unstable, most of all where that element is among its competing phases.", "r²SCAN can give a metal moments that are too large, or that the real one lacks, and can choose the wrong order."], "values": {"log_moment_slope_with_log_volume": 4.34, "hydrostatic_bulk_modulus_GPa": 163}, "structure": {"cell": {"a": 4.196, "b": 14.929, "c": 4.196}, "sites": [["V", "4c", 0, 0.1503, 0.25], ["W", "4c", 0, 0.3488, 0.25], ["Cr", "4c", 0, 0.5486, 0.25], ["Cr", "4c", 0, 0.7502, 0.25], ["Cr", "4c", 0, 0.9519, 0.25]], "relaxed_in": "r²SCAN", "starting_structure": "a calculated one from the Alexandria database"}, "ground_state": {"method": "r²SCAN", "program": "dft", "energy_above_hull_meV_per_atom": 101, "magnetic_order": "antiferromagnetic"}, "notes_on_the_results": {"notes": ["With 2% less and more volume (steps of 0.02 in ln V), and the shape and atoms relaxed, in the same magnetic order, the pressure changes by +3.43 and −3.09 GPa, which is a bulk modulus of 163 GPa. Each 1% of volume changes a by 0.33%, b by 0.34% and c by 0.33%.", "The integral of the spin density's size, which is 1.41 μB per atom, changes by −8.89% when squeezed and by +8.46% when stretched, so d ln m/d ln V is 4.34."]}, "run_times": {"this_property": ["r²SCAN relaxation in a fixed cell, 6 runs (20 atoms, 324 k-points, spin-polarised): from 52 s (1 step) to 2.0 min (3 steps) on 16 vCPUs (Intel Xeon), summing to 8.5 min."]}}